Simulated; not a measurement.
{"formula": "KAg2NpBr8", "space_group": "P-1", "property": "effective masses", "method": {"name": "r²SCAN+rVV10 without spin–orbit coupling or phonons, as the bare bands' conductivity masses, averaged over each edge's carriers at 300 K", "program": "The DFT code and BoltzTraP2 26.3.1", "known_error": "We have no test on magnets or on f bands, whose masses depend strongly on the functional."}, "notes": ["A carrier's mass is the harmonic mean over directions.", "The distance to the next band is the least at one k-point, among the states within 0.1 eV of the edge.", "The moments are held in their order, which a real crystal may have lost at 300 K. Another order, even of nearly the same energy, can halve or double a heavy mass.", "Values are capped at 50 mₑ. A heavier mass is only rough, and the interpolation's noise can make it far too light.", "In reality an actinide's 5f bands are much changed by spin–orbit coupling and by correlation, which are left out, so the figures for any edge that is made of them are only a rough guide.", "The remaining notes are on the crystal's structure and ground state.", "A partly filled 5f shell has several states in r²SCAN, and a calculation can end in one that is up to 0.1 eV per atom above the lowest, with another gap and another ranking of the magnetic orders.", "The ground state's moments on neptunium are the spins alone, without the orbital moments that spin–orbit coupling brings. The real moments on neptunium, and their order, may be quite different, or they may vanish.", "r²SCAN puts the filled 5f levels of neptunium too high and the empty ones too low, so the real gap may be much wider than r²SCAN's, as it was by 1.5 to 2 eV in our tests of three dioxides.", "r²SCAN+rVV10 can choose the wrong magnetic order, or give one to a crystal that really has none."], "caution": "Some of these results are doubtful; see the notes after them.", "values": {"electron_mass_mₑ": 0.68, "electron_masses_by_direction_mₑ": {"at 3° from b": 0.23, "at 6° from [111]": 9.2, "at 21° from [1−1−1]": "over 50"}, "electron_density_of_states_mass_mₑ": 3.7, "effective_density_of_conduction_states_at_300_K_per_cm3": 1.8e+20, "distance_to_the_next_conduction_band_of_its_spin_eV": 1.01, "hole_mass_mₑ": 1.0, "hole_masses_by_direction_mₑ": {"at 2° from b": 0.4, "at 2° from [111]": 2.7, "at 22° from [1−1−1]": 46}, "hole_density_of_states_mass_mₑ": 2.6, "effective_density_of_valence_states_at_300_K_per_cm3": 1.1e+20, "distance_to_the_next_valence_band_of_its_spin_eV": 0.06}, "structure": {"cell": {"a": 6.631, "b": 6.732, "c": 10.181, "alpha": 120.84, "beta": 90.82, "gamma": 99.42}, "sites": [["K", "1a", 0, 0, 0], ["Ag", "2i", 0.4391, 0.2736, 0.7954], ["Np", "1b", 0, 0, 0.5], ["Br", "2i", 0.0884, 0.6466, 0.2195], ["Br", "2i", 0.1605, 0.8205, 0.6601], ["Br", "2i", 0.3807, 0.2702, 0.5366], ["Br", "2i", 0.5093, 0.254, 0.0391]], "relaxed_in": "r²SCAN+rVV10", "starting_structure": "a calculated one from the Alexandria database"}, "ground_state": {"method": "r²SCAN+rVV10", "program": "dft", "energy_above_hull_meV_per_atom": 42, "magnetic_order": "antiferromagnetic"}, "notes_on_the_results": {"notes": ["Electrons: 0.23 mₑ at 3° from b, 9.15 at 6° from [111] and 120 at 21° from [1−1−1], with a harmonic mean of 0.68. Their density-of-states mass, with all bands and valleys, is 3.69 mₑ. At the edge's own wavevector, the next band of its spin lies 1.13 eV higher. Among the states within 0.1 eV of the edge, that vertical distance falls to about 1.01 eV.", "The gap of these bands, 0.10 eV, is well under HSE06's, 0.49, so a light band's mass is probably too light.", "The magnetic cell is twice as large as the crystal's primitive cell. That folds the bands, so the next band can be the same one, brought from another wavevector.", "The interpolation failed our checks on a uniform k-mesh of 72 points, so these masses are from one of 225, with any finer points near the band edges.", "The remaining notes are on the crystal's structure and ground state.", "The crystal's relaxation moved far from the starting structure."]}, "run_times": {"this_property": ["r²SCAN+rVV10 single point with band energies, 23 runs (24 atoms, 128 k-points, spin-polarised): from 2.8 min (bands at 1 k-point) to 17 min (bands at 212 k-points) on 16 vCPUs, summing to 3.3 h.", "BoltzTraP2, band interpolation and Boltzmann transport (24 atoms, 10 bands, 725 irreducible k-points): 23 s on 4 vCPUs (AMD EPYC).", "BoltzTraP2, band interpolation and Boltzmann transport (24 atoms, 10 bands, 1,958 irreducible k-points): 1.8 min on 32 vCPUs (AMD EPYC).", "Together these used 54 vCPU-hours."]}}